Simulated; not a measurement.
{"formula": "SrCaTe2", "space_group": "P6_3/mmc", "property": "band gap", "method": {"name": "HSE06, without phonons or spin–orbit coupling, but for the values that name the coupling", "program": "dft", "known_error": "In our tests on 150 semiconductors to which it gave 1 to 4 eV, HSE06 missed the measured gap by 0.3 eV on average, and was up to about 1 eV too narrow in ionic ones."}, "notes": ["HSE06's band edges were sought on its k-mesh, at points where the ground state's bands lie at or near their edges, and where its own levels pointed to a narrower gap. So a place that symmetry doesn't fix is usually taken from those bands, and is only rough.", "The change that spin–orbit coupling makes to the gap is from HSE06 made self-consistent with it.", "In our tests on 16 gaps under 4 eV, HSE06 with the coupling was 0.2 eV narrower than measured on average, and it can be 1 eV narrower in an ionic crystal.", "Coordinates of k are in the reciprocal axes of the conventional cell."], "caution": "The crystal's structure or ground state is in some doubt; see the notes after the results.", "structure": {"cell": {"a": 4.539, "c": 15.495}, "sites": [["Sr", "2c", "1/3", "2/3", 0.25], ["Ca", "2a", 0, 0, 0], ["Te", "4f", "1/3", "2/3", 0.6166]], "relaxed_in": "r²SCAN+rVV10", "starting_structure": "a calculated one from the Alexandria database"}, "values": {"band_gap_eV": 2.18, "gap_type": "indirect", "valence_top_at": "Γ", "conduction_bottom_at": "M", "least_direct_gap_eV": 2.94, "least_direct_gap_at": "near k = (0.36, 0, 0)", "band_gap_with_spin_orbit_eV": 2.01, "least_direct_gap_with_spin_orbit_eV": 2.81}, "ground_state": {"method": "r²SCAN+rVV10", "program": "dft", "energy_above_hull_meV_per_atom": 62, "band_gap_eV": 1.77, "band_gap_with_spin_orbit_eV": 1.63, "magnetic_order": "none"}, "notes_on_the_results": {"notes": ["The remaining notes are on the crystal's structure and ground state.", "Another structure of this formula, one from Alexandria in space group R-3m, lies 56 meV per atom below the crystal."]}, "run_times": {"this_property": ["HSE06 single point with band energies, 2 runs (8 atoms): 10 s (32 k-points, bands at 1 k-point) and 16 s (50 k-points, bands at 3 k-points) on 16 vCPUs (AMD EPYC).", "HSE06+SOC single point with band energies (8 atoms, 32 k-points, bands at 1 k-point): 78 s on 16 vCPUs (AMD EPYC).", "Together these used 28 vCPU-minutes."]}}